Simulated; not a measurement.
{"formula": "Y2CuAu3", "space_group": "P4mm", "property": "optical response and colour of a metal", "method": {"name": "r²SCAN", "program": "dft", "known_error": "In our tests on 21 metals, its reflectance near 633 nm missed the measured one by 4 percentage points in the median, but by 19 to 28 in copper, TiN and AuAl₂, and in an earlier test by 38 in VN."}, "notes": ["The spectrum is that of independent particles, without local fields or spin–orbit coupling. The free electrons' damping isn't calculated, but taken as 0.1 eV. The transitions between bands are smeared by 0.1 eV, and their lifetimes, which would smooth peaks and dips, are left out.", "A reflectance is a flat surface's at normal incidence, and the colour is that of its mirror reflection in daylight. They and ε are means over polarisations. The film is free-standing and has that mean ε, and the sunlight is AM1.5G. The sphere is far smaller than the wavelength, and a value for a range is a mean over photon energy.", "r²SCAN puts the filled d bands of Au too high, so any transitions from them begin too low, in a true metal by some tenths of an eV.", "The lowest plasmon is taken as the first energy at which ε₁ rises through zero with an ε₂ under 2, or under 5 if that zero is sharp. The strongest peak of energy loss can lie far higher. Over 8 eV ε₁ often grazes zero, so the plasmon can be many eV wide, and another zero could have counted. Its energy hasn't been tested against measurement."], "structure": {"cell": {"a": 3.684, "c": 8.908}, "sites": [["Y", "1a", 0, 0, 0], ["Y", "1b", 0.5, 0.5, 0.4967], ["Cu", "1a", 0, 0, 0.3265], ["Au", "1a", 0, 0, 0.6529], ["Au", "1b", 0.5, 0.5, 0.1747], ["Au", "1b", 0.5, 0.5, 0.8341]], "relaxed_in": "r²SCAN", "starting_structure": "a calculated one from the Open Quantum Materials Database"}, "values": {"unscreened_plasma_energy_of_free_electrons_eV": 4.56, "least_unscreened_plasma_energy_over_polarisations_eV": 4.37, "polarisation_of_plasmon_and_onset": "none, as they are those of the mean ε", "lowest_plasmon_eV": 11.07, "interband_onset_eV": null, "reflectance_percent": {"450 nm": 45, "550 nm": 50, "633 nm": 56, "650 nm": 56}, "permittivity_at_633_nm": {"ε1": -1.8, "ε2": 21}, "interband_ε2": {"0.5 eV": 11, "0.75 eV": 9.5, "1 eV": 12, "1.25 eV": 14, "1.5 eV": 19, "2 eV": 20, "3 eV": 13, "5 eV": 7.9}, "plasmonic_quality_−ε1/ε2_at_633_nm": 0.09, "colour_CIELAB": {"L*": 77, "a*": 3, "b*": 6, "C*": 7}, "sunlight_absorbed_by_an_opaque_piece_percent": 48, "daylight_through_a_10_nm_film_percent": 29, "width_of_hyperbolic_range_eV": 0.0, "absorption_of_a_small_sphere_in_water_um2_per_um3": {"400 to 700 nm": 17, "700 to 1350 nm": 6.1}, "mean_interband_ε2_from_800_to_2500_nm": 13}, "ground_state": {"method": "r²SCAN", "program": "dft", "energy_above_hull_meV_per_atom": 55, "magnetic_order": "none"}, "notes_on_the_results": {"notes": ["The free electrons' plasma energy is 4.56 eV (4.7 across c and 4.4 along c). The mean ε₁ first rises through zero at 1.01 eV, but with an ε₂ of 14 that is too damped to count as a plasmon. The lowest zero that is sharp, or has little loss, is the plasmon at 11.07 eV.", "Up to 8 eV, the mean ε₂ of the transitions between bands has a local peak of 26 at 1.8 eV. It is already over 1 at 0.3 eV, the lowest energy that is looked at, so no onset is given. A clear window, in which it stays under 1 just above the plasmon, is looked for only where the plasmon lies under 5 eV.", "At 633 nm, depending on the polarisation, it reflects 58% across c and 51% along c, a contrast of 7 points.", "Between 0.5 and 5 eV, a small sphere of it in water absorbs with its most prominent peak at 3.60 eV, where its cross-section for each volume is 43 μm² per μm³ and ε is −1.3 + 5.8i for the polarisation that absorbs most. By 5 eV that cross-section has risen further, to 60. The sphere's plasmon needs ε₁ near −3.5 and a small ε₂.", "From 4.51 eV to 5.57 eV, ε₁ is negative for one polarisation and positive for another, and that is the widest of several such stretches. But to count as hyperbolic it has to be larger in size than ε₂ in both, and no such range is 0.05 eV wide. Within that stretch it comes nearest at 4.84 eV, where ε is −1.2 + 7.9i across c and 1.4 + 9.3i along c."]}, "run_times": {"this_property": ["r²SCAN single point with independent-particle optics (6 atoms, 486 k-points, 97 bands, k·p interpolation between the k-points): 67 s on 4 vCPUs (AMD EPYC)."]}}